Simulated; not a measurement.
{"fragment": "NH2", "formula": "H2N", "covered_by": "NH*, 14 in the cell, or 12.5 a nm²", "face": "Mo(110)", "about": "Part of a network of reactions for the thermal atomic layer deposition of Mo on itself. The slab was cut from the crystal at rev-vdW-DF2's lattice (a = 3.149 Å), and is 6.7 Å thick, with its lowest 50% of atoms held. In rev-vdW-DF2's tests of this slab with Cl, CO and an adatom, a finer k-mesh than the energies' moved an energy of adsorption by up to 0.03 eV (1.5%), a wider cell (where the site was the same) by 0.02 eV (0.8%), and more held layers by 0.02 eV (0.9%), where the percentages are of those energies' mean size. ", "method": "Plane-wave PAW DFT in our DFT code. rev-vdW-DF2 made the structures and vibrations, from starts that learned potentials proposed, and r²SCAN+rVV10, optB88-vdW and RPBE are single points on those structures. optB88-vdW is close kin to rev-vdW-DF2, so their agreement shows little. RPBE has no dispersion, so it binds large fragments too weakly, to the slab and to each other. A star marks what is adsorbed. Energies are electronic, with no zero-point energy unless they say so. PET-MAD ran with D3 dispersion. The slab is Mo64, with its lowest 32 atoms held, in a cell of 1.12 nm² by 22.5 Å, with a dipole correction. Its k-mesh is 2×2 shifted for structures and 3×3 for energies, which are extrapolated from a Gaussian smearing of 0.2 eV. Each energy had a search for lower electronic states. rev-vdW-DF2's also tested for a magnet, and the other methods have spin only where it found one. In a bond or a structure the slab's atoms are marked (s) and the layer's (l), and z is from the slab's highest atom under the layer alone. Atoms count as bonded within 1.22 times the sum of their covalent radii plus 0.1 Å, and hollows of different stacking aren't told apart. Wavenumbers are with the slab held still, so by the reduced mass the stretch of a bond to one of its atoms is too low, by up to about half where that atom is much the lighter. The layer is held still too, so the stretch of a heavy atom's bond to one of its light atoms can be several times too low. The layer's copies are spectators, and whatever the equation names is added to them. Every structure has that same count, which stay whole on the slab but are arranged anew, and its energy is taken against the layer alone, as its own search arranged it, which needn't be the lowest way. What is added can squeeze the spectators into the rest of a small cell, which can cost more than on a wide face at this coverage. Only a metal atom that is added, bare or in a complex, may bond to spectators, and not if one of its ligands is their like. Any other bond to one counts as another species, and so as another step. Whether such a layer would form, or last at a process's temperature, isn't tested here.", "the_layer_alone_in_rev-vdW-DF2": {"copies_by_their_bonds": {"N to 3 Mo": 10, "N to 4 Mo": 4}}, "known_errors": ["Against 9 binding energies of H, O and small molecules on Ru, Rh and Ir, derived from measurements, the mean absolute error was 0.33 eV (29% of the mean size) in rev-vdW-DF2, 0.49 (43%) in r²SCAN+rVV10, 0.33 (29%) in optB88-vdW and 0.29 (25%) in RPBE. In rev-vdW-DF2, all of them were too strong. RPBE's error is mostly that of NH₃ and two alkanes, which it binds too weakly or not at all. In rev-vdW-DF2, 7 differences between them of over 0.2 eV (0.61 on average) were 25% off, and 100% had the right sign. So rev-vdW-DF2 missed our pass mark (0.2 eV and 25%, with differences under 50% off and 85% right in sign). Trends between faces are barely tested. No measured case had a halogen, a precursor or a large ligand, or was on Mo or a compound.", "That check is of clean faces. Among spectators only two values were checked, water's binding among O on Ru and CO's barrier to burning among O on Rh (with 0.44 of a layer, against the measured 0.5), and the mean absolute error was 0.18 eV (20% of the mean size) in rev-vdW-DF2, 0.33 (37%) in r²SCAN+rVV10, 0.18 (21%) in optB88-vdW and 0.27 (30%) in RPBE. These are too few for a pass.", "A lower arrangement may exist. A fragment that is no step's reactant has seldom had such a start.", "Of 161 random states and tops on covered faces, a search twice as long from another seed found one lower by over 0.1 eV for 29 (18%), by 1.12 eV at most, and only a higher one for 25. It found one for 1 of the 2 that had none.", "In 14 random cases with no spin in the narrower cells, VASP's r²SCAN+rVV10 gave the saddles' heights over their two ends within 0.008 eV of this program's on average (1.0% of their mean size), and 0.04 eV at worst."], "search": "The learned potential PET-MAD relaxed 56 starts, and then 32 changes to the lowest. Some were set aside, as a spectator broke up (12 starts). Another learned potential relaxed the lowest again. DFT relaxed 4 of the proposed structures.", "reaction": "NH3(g) → NH2* + 0.5 H2(g)", "its_energy_eV": {"covered": {"rev-vdW-DF2": -0.62, "r²SCAN+rVV10": -0.67, "optB88-vdW": -0.63, "RPBE": 0.07, "range": "0.74 eV, 149% of their mean size (0.05 eV without RPBE)", "signs": "differ, but only by RPBE's"}, "clean": {"rev-vdW-DF2": -1.24, "r²SCAN+rVV10": -1.3, "optB88-vdW": -1.27, "RPBE": -0.73}}, "rise_from_the_clean_face_eV": {"rev-vdW-DF2": 0.62, "r²SCAN+rVV10": 0.63, "optB88-vdW": 0.64, "RPBE": 0.8, "range": "0.18 eV, 27% of their mean size (0.02 eV without RPBE)", "signs": "agree"}, "in_rev-vdW-DF2": {"bonded": "N to 2 Mo", "bonded_on_the_clean_face": "N to 2 Mo", "bonds_to_the_slab_Å": {"N1–Mo(s)": [2.16, 2.2]}, "own_bonds_Å": {"N1–H2": 1.03, "N1–H3": 1.02}, "bader_charge_e": -0.49, "bader_charges_e": {"N1": -1.13, "H2": 0.32, "H3": 0.32}, "work_function_eV": {"the_layer_alone": 2.8, "with_it": 2.72}, "wavenumbers_cm-1": "239 396 460 662 703 735 1487 3299 3393", "to_the_nearest_spectators_Å": ["N1–N(l) 2.62", "H2–N(l) 2.67", "N1–N(l) 2.76"], "structure_Å": "N1 0.00 0.00 1.53; H2 0.07 0.87 2.07; H3 -0.13 -0.78 2.19; Mo(s) -1.45 0.00 -0.12; Mo(s) 1.30 -0.21 -0.18; N(l) -1.96 -1.66 1.00; N(l) -0.94 3.17 1.14; N(l) 2.18 1.50 0.75"}, "run_times": ["a search for a fragment's layers with the learned potential PET-MAD (100 atoms): 1,037 s on 16 vCPUs (AMD EPYC).", "anneals by molecular dynamics, and relaxations with a learned potential, and not DFT (92 atoms): 89 s on one shared H100.", "relaxations with a learned potential, and not DFT, 2 runs (92 to 95 atoms): 1 to 2 s each on one shared H100.", "rev-vdW-DF2 relaxation of a slab in our DFT code, 9 runs (92 to 95 atoms): 44 to 107 s each on 16 vCPUs (AMD EPYC).", "rev-vdW-DF2 single point on a slab in our DFT code, with a search for lower electronic states, 3 runs (92 to 95 atoms): 23 to 406 s each on 16 vCPUs (AMD EPYC).", "a search for a fragment's poses with the learned potential PET-MAD (67 atoms): 61 s on 16 vCPUs (AMD EPYC).", "a search for a fragment's poses among spectators with the learned potential PET-MAD (95 atoms): 232 s on 16 vCPUs (AMD EPYC).", "r²SCAN+rVV10 single point on a slab in our DFT code, with a search for lower electronic states, 2 runs (92 to 95 atoms): 138 to 207 s each on 16 vCPUs (AMD EPYC).", "optB88-vdW single point on a slab in our DFT code, with a search for lower electronic states, 2 runs (92 to 95 atoms): 47 to 65 s each on 16 vCPUs (AMD EPYC).", "RPBE single point on a slab in our DFT code, with a search for lower electronic states, 2 runs (92 to 95 atoms): 36 to 52 s each on 16 vCPUs (AMD EPYC).", "rev-vdW-DF2 force constants of an adsorbate by finite differences in our DFT code (95 atoms): 360 s on 16 vCPUs (AMD EPYC)."]}